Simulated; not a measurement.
{"formula": "AgMgHg2F8", "space_group": "P-1", "property": "band gap", "method": {"name": "HSE06, without phonons or spin–orbit coupling, but for the values that name the coupling", "program": "dft", "known_error": "We have no test on such magnets, and in our tests on 44 magnetic insulators of 3d metals HSE06 missed the measured gap by 0.7 eV on average."}, "notes": ["Whether the gap is direct is judged in the zone of the magnetic cell, which is twice as large as the crystal's primitive cell and folds its bands.", "That is with the moments along c, and is only an estimate, since a magnet's band edges may be other states in the two methods.", "The remaining notes are on the crystal's structure and ground state.", "r²SCAN can choose the wrong magnetic order, or give one to a crystal that really has none."], "structure": {"cell": {"a": 4.387, "b": 5.245, "c": 7.161, "alpha": 86.29, "beta": 90.42, "gamma": 87.23}, "sites": [["Ag", "1a", 0, 0, 0], ["Mg", "1b", 0, 0, 0.5], ["Hg", "2i", 0.4293, 0.5227, 0.736], ["F", "2i", 0.0996, 0.2801, 0.3006], ["F", "2i", 0.1399, 0.1602, 0.7387], ["F", "2i", 0.3655, 0.7738, 0.4709], ["F", "2i", 0.3765, 0.7398, 0.0088]], "relaxed_in": "r²SCAN", "starting_structure": "a calculated one from the Alexandria database"}, "values": {"band_gap_eV": 2.94, "gap_type": "indirect, but nearly direct", "least_direct_gap_eV": 2.96, "band_gap_with_spin_orbit_eV": 2.9, "sizes_of_the_largest_moments_within_atomic_spheres_μB": {"Ag": 0.62}}, "ground_state": {"method": "r²SCAN", "program": "dft", "energy_above_hull_meV_per_atom": 57, "band_gap_eV": 1.27, "band_gap_with_spin_orbit_eV": 1.22, "magnetic_order": "antiferromagnetic"}, "notes_on_the_results": {"notes": ["The gap with spin–orbit coupling is HSE06's, less the 0.04 eV that the coupling takes from the gap in r²SCAN on this structure."]}, "run_times": {"this_property": ["HSE06 single point with band energies (24 atoms, 24 k-points, bands at 5 k-points, spin-polarised): 2.9 min on 16 vCPUs (Intel Xeon)."]}}